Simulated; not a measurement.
{"formula": "Sr3O2F", "space_group": "Cmcm", "property": "Bader charges", "method": {"name": "r²SCAN, with Bader's analysis of the density", "program": "our DFT code", "known_error": "In our tests on over 100 crystals, our DFT code's and VASP's mean charges of an element differed by 0.01 e in the median, and by about 0.3 e at most, in perchlorates, where our DFT code's match a calculation with all the electrons."}, "notes": ["Sites are numbered by element in the order of the structure's list, and are given only where an element's atoms differ by 0.05 e or more.", "A Bader charge is not an oxidation state: in a salt it's usually smaller, and in an alloy it also counts how the atoms share the space.", "Our own script averages the atoms' charges, and gives any maximum of the density on a bond between two like atoms of a non-metal or metalloid to those atoms.", "Electrons between the atoms, as in an electride, count as an atom's unless the density has a maximum there."], "caution": "The crystal's structure or ground state is in some doubt; see the notes after the results.", "structure": {"cell": {"a": 13.812, "b": 7.846, "c": 5.056}, "sites": [["Sr", "4c", 0, 0.223, 0.25], ["Sr", "8g", 0.1843, 0.8428, 0.25], ["O", "8g", 0.1731, 0.1546, 0.25], ["F", "4c", 0, 0.8822, 0.25]], "relaxed_in": "r²SCAN", "starting_structure": "a calculated one from the Alexandria database"}, "values": {"mean_charges_e": {"Sr": 1.35, "O": -1.57, "F": -0.91}, "charges_of_unlike_sites_e": {"Sr1": 1.02, "Sr2": 1.51}, "mean_basin_volumes_Å3": {"Sr": 26.8, "O": 20.3, "F": 16.1}}, "ground_state": {"method": "r²SCAN", "program": "our DFT code", "energy_above_hull_meV_per_atom": 100, "magnetic_order": "none"}, "notes_on_the_results": {"notes": ["The remaining notes are on the crystal's structure and ground state.", "The ground state's bands, in r²SCAN, touch or overlap only slightly, and that functional can close a real gap."]}, "run_times": {"this_property": ["Our DFT code, r²SCAN single point with Bader charges (12 atoms, 320 k-points): 15 s on 16 vCPUs (Intel Xeon)."]}}